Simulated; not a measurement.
{"formula": "TiV2O7", "space_group": "Pa-3", "property": "surface energy and band edges", "of": {"face": "(1 1 0)", "termination": "O, with O at 0.21 Å, VO at 1.00 Å, O at 1.20 Å, O at 1.47 Å and O at 2.25 Å beneath it as cut"}, "method": {"name": "r²SCAN on a slab", "program": "dft"}, "notes": ["The cut isn't flat, but goes round some atoms.", "The cut breaks 7.7 Ti–O (1.94 Å) bonds per nm², for the two new faces together.", "The slab is bare and stoichiometric. A learned potential (PET-OMat) chose its cut and starting positions, from which r²SCAN relaxed it, with its middle held.", "The remaining notes are on the crystal's structure and ground state.", "In our tests on thirteen oxides of pentavalent V, the gap in r²SCAN was from 13% narrower than the measured one to 30% wider, and more often wider."], "caution": "Some of these results are doubtful; see the notes after them.", "values": {"surface_energy_J_per_m2": null, "ionisation_energy_eV": null, "electron_affinity_eV": null}, "structure": {"cell": {"a": 8.566}, "sites": [["Ti", "4a", 0, 0, 0], ["V", "8c", 0.3812, 0.3812, 0.3812], ["O", "4b", 0.5, 0.5, 0.5], ["O", "24d", 0.0643, 0.6933, 0.4013]], "relaxed_in": "r²SCAN", "starting_structure": "a calculated one from the Materials Project", "slab": {"atoms": 120, "thickness_A": 18.2, "surface_cell": {"a": 8.57, "b": 12.11, "gamma": 90.0}}}, "ground_state": {"method": "r²SCAN", "program": "dft", "energy_above_hull_meV_per_atom": 0, "magnetic_order": "none"}, "notes_on_the_results": {"notes": ["More than 3.5 Å below the face, neighbouring atoms move 0.5 Å against each other as the slab relaxes, so it may no longer be a piece of this crystal. So its figures are unreliable, and none is given as a value."], "on_the_method": {"known_error": "None applies, since it gives no value."}}, "run_times": {"this_property": ["The learned potential PET-OMat, first guess at the structure, which DFT may not use (40 atoms): 9 s on 4 vCPUs (AMD EPYC).", "The learned potential PET-OMat, screening and relaxations of candidate slabs, 4 runs: from 3.5 min (at most 128 atoms, 1 face) to 12 min (at most 200 atoms, 2 faces) on 16 vCPUs, summing to 30 min.", "r²SCAN relaxation in a fixed cell (80 atoms, 4 k-points, cell with vacuum, 9 steps): 2.4 min on 4 vCPUs (Intel Xeon 6975P-C).", "r²SCAN single point, 2 runs: 10 s (40 atoms, 3×3×3 k-mesh) and 90 s (80 atoms, 9 k-points, cell with vacuum) on 4 vCPUs (Intel Xeon 6975P-C).", "r²SCAN relaxation in a fixed cell, 5 runs (cell with vacuum): from 1.7 min (120 atoms, 4 k-points, 9 steps) to 15 min (200 atoms, 6 k-points, 16 steps) on 16 vCPUs (Intel Xeon), summing to 25 min.", "r²SCAN single point, 7 runs: from 20 s (80 atoms, 4 k-points, cell with vacuum) to 4.4 min (200 atoms, 8 k-points, cell with vacuum) on 16 vCPUs (Intel Xeon), summing to 11 min.", "r²SCAN single point (40 atoms, 24 k-points): 28 s on 4 vCPUs (Intel Xeon).", "r²SCAN single point with band energies, 3 runs (cell with vacuum): from 3.1 min (120 atoms, 9 k-points, bands at 16 k-points) to 10 min (200 atoms, 8 k-points, bands at 10 k-points) on 16 vCPUs (Intel Xeon), summing to 16 min.", "r²SCAN single point with band energies (40 atoms, 3×3×3 k-mesh, bands at 1 k-point): 16 s on 4 vCPUs (Intel Xeon).", "HSE06 single point with band energies (40 atoms, 3×3×3 k-mesh, bands at 1 k-point): 29 s on 32 vCPUs (AMD EPYC).", "HSE06 single point (80 atoms, 4 k-points, cell with vacuum): 2.2 min on 16 vCPUs (Intel Xeon).", "Together these used 23 vCPU-hours.", "These runs were for 3 cuts of its faces together."]}}